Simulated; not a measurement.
{"formula": "Ca6RuO8", "space_group": "Fm-3m", "property": "magnetic ordering temperature, exchange couplings and magnons", "method": {"name": "r²SCAN linear response, with a classical Monte Carlo", "program": "The DFT code and UppASD 6.0.2", "known_error": "On insulators it came within a fifth of the measured ordering temperature for 10 of 16 in our first test, but within a quarter for only 3 of 11 in a second, where it gave 0.5 to 5 times the measured one."}, "notes": ["The spins are turned slightly, with all the electrons free to relax, and the energy is mapped on E = −Σ J e·e over pairs of unit vectors, so a positive J favours parallel spins.", "The magnons are from linear spin-wave theory without anisotropy.", "The response is on a k-mesh of 64 points, with 312 empty bands and a smearing of 0.05 eV.", "The Curie–Weiss temperature is much rougher than an ordering temperature, and can have the wrong sign where couplings compete.", "A coupling's neighbours are the number of such pairs that an atom of its first site has, on average.", "With the same couplings, quantum spins S would have mean-field and Curie–Weiss temperatures (S + 1)/S times as large as these classical ones.", "An element's sites are numbered as they come in the structure.", "The remaining notes are on the crystal's structure and ground state.", "r²SCAN can choose the wrong magnetic order, or give one to a crystal that really has none."], "caution": "Some of these results are doubtful; see the notes after them.", "values": {"neel_temperature_K": null, "mean_field_temperature_K": 7.4, "curie_weiss_temperature_K": -22, "model_keeps_the_order": true, "magnon_bandwidth_meV": 5.5, "fastest_magnon_speed_km_per_s": 3.9, "slowest_magnon_speed_km_per_s": 2.7, "mean_spins_with_what_they_induce_μB": {"Ru": 1.98}, "chief_couplings": [{"pair": "Ru–Ru", "distance_Å": 6.67, "neighbours": 8, "spins": "opposed", "J_meV": -0.68}, {"pair": "Ru–Ru", "distance_Å": 6.67, "neighbours": 4, "spins": "parallel", "J_meV": -0.06}]}, "structure": {"cell": {"a": 9.431}, "sites": [["Ca", "24d", 0, 0.25, 0.25], ["Ru", "4a", 0, 0, 0], ["O", "8c", 0.25, 0.25, 0.25], ["O", "24e", 0.2183, 0, 0]], "relaxed_in": "r²SCAN", "starting_structure": "a calculated one, made by putting other elements into a structure from the Materials Project or the Crystallography Open Database and relaxing it with the learned potential PET-OMat"}, "ground_state": {"method": "r²SCAN", "program": "dft", "energy_above_hull_meV_per_atom": 10, "magnetic_order": "antiferromagnetic"}, "notes_on_the_results": {"notes": ["In this calculation it is an insulator. That is judged on a k-mesh, between whose points so narrow a gap may close. The moment on O2 (0.12 μB) counts as induced, and not as a spin.", "All of one atom's couplings add up to: Ru +5.21 meV. In such a sum each counts as positive where it favours this order. The model fades them out between 7 and 14 Å, and each sum is of the faded ones, though the chief couplings are given whole. Pairs that the crystal's symmetry relates have different couplings in this order, which no Heisenberg model on a rigid lattice would give. One cause may be that the order strains the cell, so that the pairs' lengths differ from those listed by up to 0.02 Å. The couplings are therefore averaged for all but the magnons, and then add up to: Ru +1.92 meV. In the model, parallel spins lie 3.8 meV per spin above this order, with the structure held.", "In the model this order is stable against every small turn, so no spiral, canting or other order lies lower.", "In a classical Monte Carlo (UppASD) it orders at 2.6 K, against 7.4 K in mean field. In two directions or three the order has next to no stiffness against a slow twist, since its couplings are weak there, or cancel. The Monte Carlo's figure then rests on what little holds the order together, and on the shape of the sample that was simulated, so it isn't given as a value. Whether and where the real crystal orders would also depend on quantum fluctuations and on the anisotropy, which is left out.", "In our tests this response put near neighbours' couplings up to about 4 meV too far in favour of the order that it started from. With couplings as weak as these, that can decide whether the order is stable, and raise its temperature.", "The remaining notes are on the crystal's structure and ground state.", "In its magnetic order, a distortion strains the crystal by up to 0.5% and shifts atoms by up to 0.05 Å, which is averaged out in the structure that is given.", "Without a U, the gap in r²SCAN of a compound with moments on an open d shell can be several times too narrow.", "The ground state leaves out spin–orbit coupling, which is strong on Ru, and can change or remove the moments, and with them the order and any gap."]}, "run_times": {"this_property": ["r²SCAN single point (30 atoms, 36 k-points, spin-polarised, light settings): 14 s on 4 vCPUs (AMD EPYC).", "r²SCAN single point with exchange couplings (30 atoms, 64 k-points, spin-polarised): 2.8 min on 16 vCPUs (AMD EPYC).", "UppASD, classical Heisenberg Monte Carlo temperature scan with the model's ground state and spin waves (2 spins and 54 couplings per cell, supercells of some thousands of spins): 20 s on 16 vCPUs (AMD EPYC).", "Together these used 51 vCPU-minutes."]}}